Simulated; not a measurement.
{"formula": "Li6NICl2", "space_group": "C2/m", "property": "spin–orbit splittings at the band edges", "method": {"name": "r²SCAN with spin–orbit coupling", "program": "dft", "known_error": "In our tests on 11 semiconductors with no atom heavier than tellurium, r²SCAN's split-off energies were typically 5% under the measured ones (in Carrier and Wei, arXiv:cond-mat/0403409), while its gaps are usually too narrow, and its spin splittings have had only one test against measurement (Sakano et al., arXiv:1205.3005)."}, "notes": ["The bands, and so the gap, were made self-consistent with spin–orbit coupling, with no atom moved.", "The crystal has an inversion, which with time reversal keeps every level twofold, so no band's spins are split.", "Coordinates of k are in the reciprocal axes of the conventional cell.", "The remaining notes are on the crystal's structure and ground state.", "The gap in r²SCAN is typically 20 to 30% too narrow, by our tests."], "structure": {"cell": {"a": 8.35, "b": 8.249, "c": 6.616, "beta": 125.64}, "sites": [["Li", "4i", 0.0996, 0, 0.8013], ["Li", "8j", 0.1744, 0.1686, 0.2178], ["N", "2a", 0, 0, 0], ["I", "2b", 0, 0.5, 0], ["Cl", "4h", 0, 0.222, 0.5]], "relaxed_in": "r²SCAN", "starting_structure": "a calculated one, made by putting other elements into a structure from the Materials Project or the Crystallography Open Database and relaxing it with the learned potential PET-OMat"}, "values": {"r²SCAN_gap_without_the_coupling_eV": 3.08, "r²SCAN_gap_with_the_coupling_eV": 3.06, "valence_top_at": "zone-boundary point k = (1, 0, −0.5)", "conduction_bottom_at": "Γ", "valence_spin_splitting_meV": 0, "valence_spin_splitting_coefficient_α_eV_Å": 0, "conduction_spin_splitting_meV": 0, "conduction_spin_splitting_coefficient_α_eV_Å": 0}, "ground_state": {"method": "r²SCAN", "program": "dft", "energy_above_hull_meV_per_atom": 25, "magnetic_order": "none"}, "notes_on_the_results": {"notes": ["Without the coupling, neither edge is a threefold level that lies clear of the other bands, so no split-off energy is given."]}, "run_times": {"this_property": ["r²SCAN+SOC single point with band energies (10 atoms, 60 k-points, with a search for the band edges over many further k-points): 7 s on 16 vCPUs (Intel Xeon)."]}}